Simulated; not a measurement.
{"series": "Loss of a proton from Sr(II) with 1 × L, at a net charge of 0", "what_changes": "the ligand L", "about": "These values are gathered from the members' own records, and the series may have further members that aren't given here. A pair of members is compared in the methods that have both. The methods disagree on it if two put it in opposite orders, each by more than any stated margin, and it's otherwise too close to tell if one is within that margin. Signs are counted likewise. A percentage is null where the mean size is within the margin. Agreement between methods doesn't show that they're right.", "quantities": [{"quantity": "pKa, with 12 outer waters", "methods_and_checks": ["Single points in def2-TZVPD and SMD water, with any CCSD(T) in a local approximation (DLPNO) and near its basis limit, on B3LYP-D4's structures and vibrations of the lowest forms that a learned potential proposed, at 25 °C. Any CCSD(T) has ωB97M-V's outer waters. All methods share their arrangements, which scatter by about 6 kJ/mol a solute, so small differences between members may be chance. Against 183 pKa values of complexes and oxoacids that were measured, or follow from measured constants, ωB97M-V's values with 12 outer waters were 1.6 powers of ten off on average (26% of their mean size), with a mean error of −0.3. The other methods' average misses were: PBE0-D3(BJ) 2.2, r²SCAN-D4 2.6, CCSD(T) 2.1 (on 81). Between like-charged cases that differ only in the ion or the ligand, the 1548 changes were off by 55% of their measured mean size, and 90% of the 1221 of a power of ten or more had the right sign. Within one oxidation state, the 563 changes were off by 80% of their measured mean size, and 85% of the 362 of a power of ten or more had the right sign. The check of ωB97M-V, whose marks were 2 powers of ten, 50% and 85%, was missed. "], "members": [{"member": "1-hydroxyethane-1,1-diphosphonate", "note": "[Sr(C₂H₆O₇P₂)(H₂O)₅] + 2 H₂O ⇌ [Sr(C₂H₅O₇P₂)(H₂O)₇]⁻ + H⁺.", "ωB97M-V": 8.0, "PBE0-D3(BJ)": 7.9, "r²SCAN-D4": 6.5}, {"member": "L-tartrate", "note": "[Sr(C₄H₄O₆)(H₂O)₆] ⇌ [Sr(C₄H₄O₆)(OH)(H₂O)₅]⁻ + H⁺.", "ωB97M-V": 12.2, "PBE0-D3(BJ)": 11.7, "r²SCAN-D4": 10.1}, {"member": "catecholate", "note": "[Sr(C₆H₄O₂)(H₂O)₆] ⇌ [Sr(C₆H₄O₂)(OH)(H₂O)₅]⁻ + H⁺. Its record lists a doubt.", "ωB97M-V": 14.4, "PBE0-D3(BJ)": 13.2, "r²SCAN-D4": 11.9}, {"member": "citrate", "note": "[Sr(C₆H₆O₇)(H₂O)₆] ⇌ [Sr(C₆H₅O₇)(H₂O)₅]⁻ + H₂O + H⁺.", "ωB97M-V": 2.9, "PBE0-D3(BJ)": 0.9, "r²SCAN-D4": 1.3}, {"member": "malonate", "note": "[Sr(C₃H₂O₄)(H₂O)₇] ⇌ [Sr(C₃H₂O₄)(OH)(H₂O)₅]⁻ + H₂O + H⁺.", "ωB97M-V": 13.7, "PBE0-D3(BJ)": 13.0, "r²SCAN-D4": 11.6}, {"member": "oxalate", "note": "[Sr(C₂O₄)(H₂O)₆] ⇌ [Sr(C₂O₄)(OH)(H₂O)₅]⁻ + H⁺.", "ωB97M-V": 11.6, "PBE0-D3(BJ)": 11.5, "r²SCAN-D4": 9.6}, {"member": "sulfate", "note": "[Sr(SO₄)(H₂O)₇] ⇌ [Sr(SO₄)(OH)(H₂O)₅]⁻ + H₂O + H⁺.", "ωB97M-V": 15.0, "PBE0-D3(BJ)": 12.2, "r²SCAN-D4": 12.3}], "agreement": {"margin": 0.5, "all methods": {"on_each_member's_sign": {"agree": 7, "disagree": 0}, "on_each_pair's_order": {"agree": 16, "disagree": 2, "too_close_to_tell": 3}}, "PBE0-D3(BJ) against ωB97M-V": {"on_each_member's_sign": {"agree": 7, "disagree": 0}, "on_each_pair's_order": {"agree": 16, "disagree": 2, "too_close_to_tell": 3}, "mean_difference": -1.06, "mean_absolute_difference_as_percent_of_the_mean_size": 9.5, "mean_absolute_difference_in_changes_between_members_as_percent_of_their_mean_size": 24.6}, "r²SCAN-D4 against ωB97M-V": {"on_each_member's_sign": {"agree": 7, "disagree": 0}, "on_each_pair's_order": {"agree": 18, "disagree": 0, "too_close_to_tell": 3}, "mean_difference": -2.07, "mean_absolute_difference_as_percent_of_the_mean_size": 18.6, "mean_absolute_difference_in_changes_between_members_as_percent_of_their_mean_size": 10.7}}}, {"quantity": "pKa, with no outer waters", "methods_and_checks": ["Single points in def2-TZVPD and SMD water, with any CCSD(T) in a local approximation (DLPNO) and near its basis limit, on B3LYP-D4's structures and vibrations of the lowest forms that a learned potential proposed, at 25 °C. Each species' form was chosen by ωB97M-V, allowing for outer waters, and so needn't be its lowest without them, or in another method. Against 184 pKa values of complexes and oxoacids that were measured, or follow from measured constants, ωB97M-V's values with no outer waters were 3.7 powers of ten off on average (61% of their mean size), with a mean error of −1.6. The other methods' average misses were: PBE0-D3(BJ) 3.7, r²SCAN-D4 3.6, LC-ωPBE-D3(BJ) 3.8, CCSD(T) 4.3 (on 98). Between like-charged cases that differ only in the ion or the ligand, the 1583 changes were off by 91% of their measured mean size, and 87% of the 1256 of a power of ten or more had the right sign. Within one oxidation state, the 564 changes were off by 118% of their measured mean size, and 85% of the 363 of a power of ten or more had the right sign. The check of ωB97M-V, whose marks were 2 powers of ten, 50% and 85%, was missed. "], "members": [{"member": "1-hydroxyethane-1,1-diphosphonate", "note": "[Sr(C₂H₆O₇P₂)(H₂O)₅] + 2 H₂O ⇌ [Sr(C₂H₅O₇P₂)(H₂O)₇]⁻ + H⁺.", "ωB97M-V": 10.6, "PBE0-D3(BJ)": 11.4, "r²SCAN-D4": 9.6, "LC-ωPBE-D3(BJ)": 13.6}, {"member": "L-tartrate", "note": "[Sr(C₄H₄O₆)(H₂O)₆] ⇌ [Sr(C₄H₄O₆)(OH)(H₂O)₅]⁻ + H⁺.", "ωB97M-V": 17.5, "PBE0-D3(BJ)": 18.2, "r²SCAN-D4": 17.9, "LC-ωPBE-D3(BJ)": 19.1}, {"member": "catecholate", "note": "[Sr(C₆H₄O₂)(H₂O)₆] + H₂O ⇌ [Sr(C₆H₄O₂)(OH)(H₂O)₆]⁻ + H⁺. Its record lists a doubt.", "ωB97M-V": 16.3, "PBE0-D3(BJ)": 18.3, "r²SCAN-D4": 15.9, "LC-ωPBE-D3(BJ)": 19.5}, {"member": "citrate", "note": "[Sr(C₆H₆O₇)(H₂O)₆] ⇌ [Sr(C₆H₅O₇)(H₂O)₅]⁻ + H₂O + H⁺.", "ωB97M-V": 3.6, "PBE0-D3(BJ)": 6.6, "r²SCAN-D4": 6.5, "LC-ωPBE-D3(BJ)": 5.6}, {"member": "malonate", "note": "[Sr(C₃H₂O₄)(H₂O)₇] ⇌ [Sr(C₃H₂O₄)(OH)(H₂O)₅]⁻ + H₂O + H⁺.", "ωB97M-V": 18.2, "PBE0-D3(BJ)": 19.6, "r²SCAN-D4": 18.2, "LC-ωPBE-D3(BJ)": 20.2}, {"member": "oxalate", "note": "[Sr(C₂O₄)(H₂O)₆] ⇌ [Sr(C₂O₄)(OH)(H₂O)₅]⁻ + H⁺.", "ωB97M-V": 15.8, "PBE0-D3(BJ)": 17.8, "r²SCAN-D4": 16.3, "LC-ωPBE-D3(BJ)": 18.6}, {"member": "sulfate", "note": "[Sr(SO₄)(H₂O)₇] ⇌ [Sr(SO₄)(OH)(H₂O)₅]⁻ + H₂O + H⁺.", "ωB97M-V": 17.0, "PBE0-D3(BJ)": 18.9, "r²SCAN-D4": 17.9, "LC-ωPBE-D3(BJ)": 19.2}], "agreement": {"margin": 0.5, "all methods": {"on_each_member's_sign": {"agree": 7, "disagree": 0}, "on_each_pair's_order": {"agree": 14, "disagree": 0, "too_close_to_tell": 7}}, "PBE0-D3(BJ) against ωB97M-V": {"on_each_member's_sign": {"agree": 7, "disagree": 0}, "on_each_pair's_order": {"agree": 17, "disagree": 0, "too_close_to_tell": 4}, "mean_difference": 1.69, "mean_absolute_difference_as_percent_of_the_mean_size": 11.9, "mean_absolute_difference_in_changes_between_members_as_percent_of_their_mean_size": 16.8}, "r²SCAN-D4 against ωB97M-V": {"on_each_member's_sign": {"agree": 7, "disagree": 0}, "on_each_pair's_order": {"agree": 17, "disagree": 0, "too_close_to_tell": 4}, "mean_difference": 0.471, "mean_absolute_difference_as_percent_of_the_mean_size": 6.2, "mean_absolute_difference_in_changes_between_members_as_percent_of_their_mean_size": 25.2}, "LC-ωPBE-D3(BJ) against ωB97M-V": {"on_each_member's_sign": {"agree": 7, "disagree": 0}, "on_each_pair's_order": {"agree": 16, "disagree": 0, "too_close_to_tell": 5}, "mean_difference": 2.4, "mean_absolute_difference_as_percent_of_the_mean_size": 17.0, "mean_absolute_difference_in_changes_between_members_as_percent_of_their_mean_size": 12.9}}}]}